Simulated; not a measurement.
{"formula": "YIn2Sn", "space_group": "P4/mmm", "property": "Mössbauer parameters", "of": {"nucleus": "119Sn"}, "method": {"name": "r²SCAN", "program": "dft", "known_error": "In our tests its isomer shifts missed 27 measured ones by 0.12 mm/s on average, and its splittings were typically a quarter off, and too large for tin(II)."}, "notes": ["The parameters are for atoms at rest. Velocities are for the γ ray of 23.87 keV. The splitting has the sign of eQVzz, for the excited level's tabulated quadrupole moment Q of −132 mb (Stone, IAEA, INDC(NDS)-0833, 2021).", "The isomer shift is against CaSnO₃ or SnO₂, from the density at the nucleus by a straight line that is fitted to the measured shifts of 27 sites. How well it ranks similar crystals hasn't been tested.", "Spin–orbit coupling is left out, which can move the gradients at and beside In and Sn. In our tests it moved some heavy elements' by next to nothing, and Bi's in Bi₂Se₃ by over half.", "The remaining notes are on the crystal's structure and ground state.", "r²SCAN puts grey tin, the reference for Sn, about 0.1 eV per atom too far below white tin, the metal (against the real difference in Mehl et al., arXiv:2010.07168). So a metal's formation energy can be about 0.1 eV too high for each Sn atom, as our fit to measured intermetallics also finds, with a wide scatter. That changes its energy above the hull only where elemental Sn is a competing phase."], "structure": {"cell": {"a": 4.554, "c": 4.832}, "sites": [["Y", "1a", 0, 0, 0], ["In", "2e", 0, 0.5, 0.5], ["Sn", "1c", 0.5, 0.5, 0]], "relaxed_in": "r²SCAN", "starting_structure": "a calculated one, made by putting other elements into a structure from the Materials Project or the Crystallography Open Database and relaxing it with the learned potential PET-OMat"}, "values": {"sites": {"Sn": {"isomer_shift_mm_per_s": 2.36, "quadrupole_splitting_mm_per_s": -1.76, "Vzz_1e21_V_per_m2": 21.3, "asymmetry": 0, "Vzz_axis": "along c"}}}, "ground_state": {"method": "r²SCAN", "program": "dft", "energy_above_hull_meV_per_atom": 13, "magnetic_order": "none"}, "notes_on_the_results": {"notes": ["By Löwdin's projections, Sn's valence shell holds 1.42 s and 2.60 p electrons, of which the p orbital along the axis of Vzz holds 0.70 electrons, and the two across it 0.95 each on average. These counts move charge from anions to cations, so they compare only between sites with like neighbours, and to about 0.03 electron. In our tests such counts followed large changes of a gradient, but not always those of about 10%. In a few test crystals an s electron was worth about +3.6 mm/s of shift, and a p electron −0.4."]}, "run_times": {"this_property": ["r²SCAN single point with electric field gradients (4 atoms, 10,140 k-points): 14 s on 16 vCPUs (AMD EPYC).", "r²SCAN single point with electric field gradients (4 atoms, 3,920 k-points): 21 s on 4 vCPUs (AMD EPYC).", "r²SCAN single point (4 atoms, 2,178 k-points): 19 s on 4 vCPUs (AMD EPYC).", "Together these used 6.4 vCPU-minutes."]}}